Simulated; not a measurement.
{"formula": "Y3ScO6", "space_group": "Cmc2_1", "property": "point defect", "of": {"defect": "Ni on Sc's site"}, "method": {"name": "HSE06 supercell at one k-point, with the atoms held where r²SCAN left them after a search in PBEsol, and corrected for its size", "program": "VASP 6.6.1, with our DFT code for the band gap and the permittivities, and pydefect 0.10.1 for the correction", "known_error": "Twelve levels of V to Ni in five semiconductors, none an oxide or halide, lay 0.2 eV too near the valence band on average and up to 0.75."}, "notes": ["Charges from +3 to −3 were calculated, in a supercell of 80 atoms whose images lie 10.5 Å apart. There, at one mean-value k-point, away from Γ, VASP relaxed 35 defect structures with PBEsol, and then, with r²SCAN, the best at each charge that the defect held. A relaxation stops, often at its first step in the second functional, once it is predicted to gain under 4 meV more in the first or 8 meV in the second, and that gain is counted. One that runs out of steps may have up to 50 meV left. The size correction (after Kumagai and Oba) uses a static permittivity of 14.4 to 17.9 by axis.", "Only the nearest neighbours are listed, so longer bonds may be left out.", "The remaining notes are on the crystal's structure and ground state.", "The gap in r²SCAN is typically 20 to 30% too narrow, by our tests."], "caution": "Some of these results are doubtful; see the notes after them.", "values": {"host_band_gap_eV": 5.39, "stable_charges": null, "transition_levels": [{"charges": "+2/0", "above_valence_band_eV": null, "below_conduction_band_eV": null}, {"charges": "0/-1", "above_valence_band_eV": 1.95, "below_conduction_band_eV": 3.44}, {"charges": "-1/-2", "above_valence_band_eV": 3.22, "below_conduction_band_eV": 2.17}, {"charges": "-2/-3", "above_valence_band_eV": 5.15, "below_conduction_band_eV": 0.25}]}, "structure": {"cell": {"a": 8.909, "b": 10.938, "c": 5.533}, "sites": [["Y", "4a", 0, 0.1028, 0], ["Y", "8b", 0.1998, 0.3874, 0.053], ["Sc", "4a", 0, 0.3388, 0.57], ["O", "4a", 0, 0.2775, 0.2254], ["O", "4a", 0, 0.4825, 0.8346], ["O", "8b", 0.1557, 0.2477, 0.7494], ["O", "8b", 0.1608, 0.0147, 0.2743]], "relaxed_in": "r²SCAN", "starting_structure": "a calculated one from the Alexandria database"}, "ground_state": {"method": "r²SCAN", "program": "our DFT code", "energy_above_hull_meV_per_atom": 66, "magnetic_order": "none"}, "notes_on_the_results": {"notes": ["VASP then ran HSE06 on nine of the defect's structures and on the perfect cell, with the atoms held. Those are the states that were stable in r²SCAN or might become so, with any other spin that lay lowest in PBEsol but that neither of the two could hold, and the hybrid hasn't tested any other charge. The valence-band top is the perfect cell's highest level, moved by r²SCAN's step from its k-point to the true top, and the gap of 5.4 eV is HSE06's by our DFT code.", "At a charge of +1 it was run only without spin, between two states that have spin. So a lower state there may have been missed, and the level that skips it isn't settled.", "As the Fermi level rises through the gap, the defect's charge seems to go from +2 to 0, then −1, then −2, then −3. (+2/0) isn't settled, and came out 0.70 eV above the valence-band top and 4.70 eV below the conduction-band bottom. It takes more than one electron at once (negative U), and there the charge +1 lies 0.37 eV higher. (0/−1) lies 1.95 eV above the valence-band top and 3.44 eV below the conduction-band bottom. (−1/−2) lies 3.22 eV above the valence-band top and 2.17 eV below the conduction-band bottom. (−2/−3) lies 5.15 eV above the valence-band top and 0.25 eV below the conduction-band bottom.", "Counting from the valence-band top, the study from r²SCAN's energies, in the same gap, has (+3/+2) at 0.01 eV; (+2/+1) at 0.44 eV; (+1/0) at 0.96 eV; (0/−1) at 2.11 eV; (−1/−2) at 3.35 eV; (−2/−3) at 4.83 eV.", "At a charge of −1, it has 4 O at 1.88 to 1.95 Å, where Sc had 5 O at 1.98 to 2.35 Å (of which 1 O is now 3.56 Å away), and lies 0.5 Å off the site, and one O atom has moved 1.1 Å away from the defect's site. At a charge of −2, with one unpaired electron and 89% of the atoms' spin on one Ni, it has 4 O at 2.01 to 2.14 Å, where Sc had 5 O at 1.98 to 2.35 Å (of which 1 O is now 3.51 Å away), and lies 0.4 Å off the site, and one O atom has moved 1.1 Å away from the defect's site. At a charge of 0, with three unpaired electrons and 69% of the atoms' spin on one Ni, it has 4 O at 1.85 to 1.99 Å, where Sc had 5 O at 1.98 to 2.35 Å (of which 1 O is now 2.75 Å away). At a charge of −3, it has 2 O at 1.81 to 1.85 Å, where Sc had 5 O at 1.98 to 2.35 Å (of which 3 O are now 3.15 to 3.30 Å away), and lies 1.0 Å off the site, and one O atom has moved 1.1 Å away from the defect's site. At a charge of +2, with one unpaired electron and 72% of the atoms' spin on one Ni, it has 5 O at 1.81 to 1.95 Å, where Sc had 5 O at 1.98 to 2.35 Å, and lies 0.5 Å off the site, and two O have formed a bond of 1.50 Å.", "Where Ni has a partly filled d or f shell, its levels are less sure, since its structures and spins come from semilocal functionals, and a hybrid too can misplace such a shell. That near the conduction-band bottom, and at so high a charge, (−2/−3) may not lie in the gap at all, given the error of the correction for the cell's size.", "In r²SCAN another spin lay about as low at a charge of 0. The hybrid may not have been run with that spin, so such a charge may be more stable than it seems here.", "HSE06 often makes so wide a gap too narrow, by a few tenths of an eV or, in the widest, by over 2 eV, so levels may lie further from one edge or both than is given, and one just inside the true gap may be missed.", "The remaining notes are on the crystal's structure and ground state.", "The crystal lies 66 meV per atom above another structure of this formula, one built by analogy with a form of Ho₃ScO₆, in space group R-3."]}, "run_times": {"this_property": ["Our DFT code, r²SCAN single point (20 atoms, 36 k-points): 12 s on 4 vCPUs (AMD EPYC).", "Our DFT code, HSE06 single point with band energies (20 atoms, 36 k-points, bands at 3 k-points): 87 s on 16 vCPUs (AMD EPYC).", "Our DFT code, r²SCAN single point with band energies (20 atoms, 64 k-points, bands at 4 k-points): 14 s on 4 vCPUs (AMD EPYC).", "Our DFT code, r²SCAN DFPT Γ-point phonons, permittivity and Born charges with their ground state (20 atoms, 36 k-points, further k-points of its own for the field's response): 52 s on 16 vCPUs (AMD EPYC).", "pydefect, finite-size charge corrections, 55 runs: 2 to 5 s each on 4 vCPUs, summing to 2.2 min.", "Its runs, timed or not, include those on the perfect crystal, and the semilocal search for the defect's structures."]}}